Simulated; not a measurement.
{"property": "capture of carriers at a defect's level", "host": "SiGe, ordered as zinc blende (the real alloy is random)", "formula": "SiGe", "space_group": "F-43m", "defect": "a vacancy of Ge next to a vacancy of Si", "symbol": "v_Ge–v_Si", "level": "(0/-1)", "series": ["Capture at the levels of v_Ge–v_Si in SiGe, ordered as zinc blende (the real alloy is random)", "Capture at the (0/-1) level of v_Ge in SiGe, ordered as zinc blende (the real alloy is random), alone and with a neighbouring defect", "Capture at the (0/-1) level of v_Si in SiGe, ordered as zinc blende (the real alloy is random), alone and with a neighbouring defect"], "method": "Every value is calculated by DFT, and not measured, in our plane-wave PAW DFT code. Each is under its method's name: the screened hybrid HSE06; DD-r²SCAN, which is r²SCAN with a share of 1/ε∞ = 0.081 of unscreened exact exchange; the middle-range hybrid HISS; or plain r²SCAN, whose gap is too narrow. The cell has 216 sites, on r²SCAN's lattice, with a shifted 2×2×2 k-mesh and smooth cutoffs centred on 360 eV (HSE06 and HISS) and 390 eV (DD-r²SCAN and r²SCAN). The defect's runs and the band edges take large frozen cores for Ge. Each charge's start came from a search of many sites, shapes and spins in r²SCAN and HSE06, on an earlier build. HSE06 relaxed those starts. To find two states that a downhill path joins, one charge's structure is then given the other charge and relaxed. Each method relaxed both states at those spins, and followed each along the line through the minima, with closed shells kept unpolarised. Lower electronic states were searched for at both minima's structures, and not at the other points. The points take a looser SCF tolerance than the default, which moved a test's energy by under 0.2 meV. Where the carrier leaves its orbital on the defect, the difference of the two curves is extended as a straight line. Levels have Kumagai and Oba's correction (Phys. Rev. B 89, 195205), and count from that method's own band edges. Cross-sections follow Alkauskas, Yan and Van de Walle (Phys. Rev. B 90, 075202), on each method's anharmonic curves. All take HSE06's electron–phonon coupling with the bands within 26 meV of the edge, uncorrected for the cell's charge, and a point charge's Sommerfeld factor at HSE06's harmonic mean mass. That analysis is by our own code. There is no spin–orbit coupling, dispersion term, vibrational entropy or narrowing of the gap by vibrations.", "lab_check": {"result": "This kind missed most of the marks that were set before it was compared with measurements. Only its levels passed. The figures are HSE06's, mostly for Si, Ge and GaN, and no gate oxide or silicon nitride was checked.", "levels": "Passed in HSE06 and DD-r²SCAN, and missed in the other two. 55 of 57 were found, and missed by 0.13 eV on average (10% of the gap), and by up to 0.67. DD-r²SCAN's missed by 0.13, HISS's by 0.18 and r²SCAN's by 0.28. Differences within a host missed by 0.14 eV, which is 90% of their mean size, though those over 0.2 eV had the right sign in 93% of pairs. The only three in oxides (Ga₂O₃ and ZnO) were all about 0.4 eV too shallow (34 to 71% of their depth). HSE06's gaps of GaN and AlN are 8% too narrow, and the other hybrids' 5 to 16% too wide. Oxides' gaps may be further off.", "relaxation_energies": "Missed. 20 were too large by 0.17 eV on average (53% of the measured mean), as an offset and not a factor, and the other hybrids' were larger still. In GaN about 0.07 eV of that comes from how the measured ones are defined. Changes within a host were good to 28%, and those over 0.1 eV had the right sign in 96% of pairs. Ten phonon energies were 37% too low, largely as they leave out the ions beyond the cell.", "light": "Missed. All 16 energies were too low, by 0.45 eV on average (17%; DD-r²SCAN's missed by 12% and HISS's by 11%) and by up to 1.3 in ZnO, though changes over 0.2 eV within a host all had the right sign. Ten widths in GaN were within 11% on average, but their order was unreliable.", "cross_sections": "Missed badly. 30 of 44 got a value. The 16 that release under three times their relaxation energy were off by a median factor of 10, and by up to 10⁵. The other 14 were off by a median factor of about 6,000, and by up to 10¹⁰ or more, nearly all too low, as were all 7 at attractive centres.", "barriers": "Missed. The cross-sections' own had a value for only 11, which missed by 0.02 eV on average, or as much as their size. Of the 16 classical barriers on the curves, 8 were under 0.1 eV, and the rest were 0.12 to 2.3 eV. So a high barrier or a small cross-section here doesn't show that the real capture is slow."}, "known_error": "A random sample, of 69 levels of 25 defects, was repeated in HSE06 in a cell about twice as large, at one k-point. In gaps over 2 eV the levels moved by 0.3% of the gap on average, the relaxation energies by 1.5% of their mean and the barriers by 5% of theirs. In narrower gaps those were 1.3%, 7% and 27%, the last mostly in a few cases. Cross-sections typically moved under twofold, but at worst by over 10⁵ (in Ge). By the later, fuller set of those repeats, about one in nine distances between the minima, and one in seven Huang–Rhys factors, moved by 10% or more. Searching 26 crossings in all coordinates changed their barriers by about 20% of their mean, and lowered 5 by over 0.1 eV. In a small cell, VASP's HSE06 repeated 172 sums of the two relaxation energies to 0.3% of their mean in the wider gaps, and to 0.5% in the narrower. In one more it ended in another electronic state, and was 55% higher. A barrier that rests on an extended curve is rough. Searching 61 defects again, with three times the random moves, found a lower state at 7 of their 183 stable charges (4%).", "definitions": "Q is the mass-weighted distance along the straight line from the higher charge's minimum (x = 0) to the lower's (x = 1). A charge's relaxation energy is its energy at the other's structure above its own minimum. Its phonon energy is from the cell's curvature along Q about that minimum, and its Huang–Rhys factor counts the phonons in its relaxation. A barrier on the curves is the least classical energy at which the two states meet, with the carrier at its band's edge. Tunnelling or a crossing off the line can make a real activation energy far lower, and a repulsive centre's field adds to it. Marcus's is (released − λ)²/4λ, for the mean relaxation energy λ, where the two are within twofold. A capture is inverted if it releases more than the final charge's relaxation energy. Light's energies are vertical ones, between the level and that band's edge. They're given where they lie in the gap and both charges keep the carrier on the defect, and don't show that it glows. A width is at half height, for a Gaussian. It takes one vibration along the line for all those in the cell, and so is narrower than they would give wherever soft and stiff ones both take part. A cross-section is for direct capture by many phonons alone, into one final structure, and is the coefficient over √(3kT/m), with the density-of-states mass. It leaves out capture through excited or hydrogen-like states, other vibrations, Auger capture and light, so a real one can be far larger. The carrier is taken to be in its band, though many oxides trap holes by themselves. A host's atom between the sites, with an empty site beside it, has sometimes just swung aside by about 1 Å, with its bonds whole. A small v is a vacancy.", "notes_with_values_in_HSE06_unless_they_name_another_method": ["Some of these results are doubtful; see the notes after them."], "band_gap_eV": {"HSE06": 1.09, "DD-r²SCAN": 1.1, "HISS": 1.35, "r²SCAN": 0.77}, "level_above_valence_band_eV": {"HSE06": 0.4, "DD-r²SCAN": 0.42, "HISS": 0.77, "r²SCAN": 0.17}, "distance_between_the_minima_u½Å": {"HSE06": 5.54, "DD-r²SCAN": 5.54, "HISS": 5.46, "r²SCAN": 5.74}, "longest_move_of_an_atom_Å": {"HSE06": 0.48, "DD-r²SCAN": 0.46, "HISS": 0.48, "r²SCAN": 0.42}, "states": [{"charge": 0, "net_spin_μB": 2, "structure_in_HSE06": "A 4-fold site of Ge is empty. A 4-fold site of Si is empty. The two empty sites are 2.40 Å apart.", "relaxation_is_a_rough_one_from_an_extended_curve_in": "HSE06 and r²SCAN", "relaxation_energy_eV": {"HSE06": 0.3, "DD-r²SCAN": 0.23, "HISS": 0.42, "r²SCAN": 0.13}, "phonon_energy_meV": {"HSE06": 13, "DD-r²SCAN": 13, "HISS": 15, "r²SCAN": 11}, "Huang_Rhys_factor": {"HSE06": 23.0, "DD-r²SCAN": 18.0, "HISS": 28.0, "r²SCAN": 12.0}}, {"charge": -1, "net_spin_μB": 1, "structure_in_HSE06": "A 4-fold site of Ge is empty. A 4-fold site of Si is empty. The two empty sites are 2.40 Å apart.", "relaxation_is_a_rough_one_from_an_extended_curve_in": "HSE06, DD-r²SCAN and HISS", "relaxation_energy_eV": {"HSE06": 0.27, "DD-r²SCAN": 0.13, "HISS": 0.25, "r²SCAN": 0.11}, "phonon_energy_meV": {"HSE06": 14, "DD-r²SCAN": 11, "HISS": 12, "r²SCAN": 9}, "Huang_Rhys_factor": {"HSE06": 19.0, "DD-r²SCAN": 12.0, "HISS": 20.0, "r²SCAN": 13.0}}], "electron_capture": {"reaction": "v_Ge–v_Si(0) + e⁻ → v_Ge–v_Si(-1)", "centre": "neutral", "energy_released_eV": {"HSE06": 0.69, "DD-r²SCAN": 0.67, "HISS": 0.58, "r²SCAN": 0.6}, "barrier_rests_on_an_extended_curve_in": "HSE06, DD-r²SCAN and HISS", "barrier_on_the_curves_eV": {"HSE06": 0.3, "DD-r²SCAN": 1.9, "HISS": 0.21, "r²SCAN": "over 2.5"}, "Marcus's_barrier_eV": {"HSE06": 0.15, "DD-r²SCAN": 0.34, "HISS": 0.04, "r²SCAN": 0.46}, "emitted_light_eV": {"r²SCAN": 0.49}, "its_width_at_0_K_eV": {"r²SCAN": 0.04}, "absorbed_light_that_frees_the_carrier_eV": {"DD-r²SCAN": 0.91, "HISS": 1.0}, "no_cross_section": "No usable electron–phonon coupling was obtained."}, "hole_capture": {"reaction": "v_Ge–v_Si(-1) + h⁺ → v_Ge–v_Si(0)", "centre": "attractive", "energy_released_eV": {"HSE06": 0.4, "DD-r²SCAN": 0.42, "HISS": 0.77, "r²SCAN": 0.17}, "barrier_rests_on_an_extended_curve_in": "HSE06, DD-r²SCAN, HISS and r²SCAN", "barrier_on_the_curves_eV": {"HSE06": "0.0 to 0.2, by where the extension begins", "DD-r²SCAN": "0.2 to 0.8, by where the extension begins", "HISS": "0.2 to 1.1, by where the extension begins", "r²SCAN": 0.01}, "Marcus's_barrier_eV": {"HSE06": 0.01, "DD-r²SCAN": 0.08, "HISS": 0.14, "r²SCAN": 0.01}, "emitted_light_eV": {"DD-r²SCAN": 0.19, "HISS": 0.35}, "absorbed_light_that_frees_the_carrier_eV": {"r²SCAN": 0.28}, "no_cross_section": "No usable electron–phonon coupling was obtained."}, "agreement_between_methods": {"the_level_lies": {"in the gap's lower half": "HSE06, DD-r²SCAN and r²SCAN", "in the gap's upper half": "HISS"}, "the_electron's_capture_is": {"inverted": "HSE06, DD-r²SCAN, HISS and r²SCAN"}, "the_hole's_capture_is": {"inverted": "HSE06, DD-r²SCAN, HISS and r²SCAN"}, "range_of_λ_among_the_hybrids_as_percent_of_its_mean": 59}, "atoms_in_HSE06": {"orbital_that_takes_the_carrier": "By Löwdin's projections at x = 0.4 and one k-point, which can make like atoms differ, it has 43% on Si3 (mostly p) and 5% on Ge5 (mostly p), and 14% on the half of the atoms that is furthest from the defect.", "bonds_and_near_distances_that_change_most_Å_from_0_to_-1": ["Si3–Si2 3.681 → 2.787", "Ge5–Si2 2.436 → 2.626", "Ge7–Si3 2.392 → 2.516", "Si3–Si1 3.681 → 3.575", "Si1–Si2 2.836 → 2.751", "Ge7–Si5 2.407 → 2.464", "Ge4–Si2 2.551 → 2.607", "Ge5–Si4 2.421 → 2.477", "Ge6–Si2 2.422 → 2.466"], "shortest_distances_between_a_vacancy's_neighbours_Å": ["Si–Si 2.84 → 2.75 (3.92 in the perfect crystal)", "Ge–Ge 3.07 → 3.14 (3.92 in the perfect crystal)", "Si–Si 3.68 → 2.79 (3.92 in the perfect crystal)", "Si–Si 3.68 → 3.58 (3.92 in the perfect crystal)", "Ge–Ge 3.72 → 3.64 (3.92 in the perfect crystal)", "Ge–Ge 3.72 → 3.72 (3.92 in the perfect crystal)"], "columns": "atom | place at x = 0, in Å from the defect's middle | move to x = 1, in Å | moments at x = 0 and 1, in μB", "nearest_atoms": ["Si1 | 2.09 1.72 0.29 | 0.04 0.04 0.10 | 0.04 0.03", "Si2 | 2.09 -0.29 -1.72 | -0.37 0.31 0.02 | 0.04 0.01", "Ge1 | -2.10 -1.80 -0.37 | 0.01 -0.03 -0.05 | 0.04 0.03", "Ge2 | -2.10 0.37 1.80 | 0.04 -0.01 0.03 | 0.04 0.06", "Ge3 | 0.68 -2.09 2.09 | -0.03 0.04 -0.01 | 0.44 0.40", "Si3 | -0.68 2.10 -2.10 | 0.27 -0.33 -0.02 | 0.47 -0.01", "Ge4 | 0.71 -1.83 -3.21 | -0.01 0.01 -0.04 | 0.01 0.01", "Ge5 | 3.46 -2.00 -0.65 | -0.17 0.16 -0.05 | 0.02 -0.01", "Ge6 | 3.47 0.75 -3.41 | -0.10 0.04 0.05 | 0.00 0.00", "Ge7 | -2.10 3.45 -0.72 | 0.18 -0.18 -0.05 | 0.04 0.00", "Si4 | 4.83 -3.42 -2.06 | -0.09 0.07 0.04 | 0.01 0.00", "Si5 | -3.48 4.86 -2.10 | 0.10 -0.10 0.02 | 0.04 0.00"]}, "curves_in_HSE06": {"columns": "x | Q in u½Å | the cell's energy in eV above its own minimum, of v_Ge–v_Si(0) | of v_Ge–v_Si(-1). Brackets mark a point that the curve leaves out, as one charge's electrons are changing their state there or before it, and a dash one that wasn't obtained.", "points": ["-1.71 | -9.48 | 2.598 | (2.915)", "-1.28 | -7.10 | 1.407 | (1.698)", "-0.87 | -4.84 | 0.619 | (0.884)", "-0.52 | -2.88 | 0.204 | (0.442)", "0.00 | 0.00 | 0.000 | (0.187)", "0.20 | 1.11 | 0.022 | (0.174)", "0.40 | 2.22 | 0.075 | 0.137", "0.60 | 3.33 | 0.136 | 0.074", "0.80 | 4.43 | (0.186) | 0.023", "1.00 | 5.54 | (0.230) | 0.000", "1.52 | 8.44 | (0.682) | 0.387", "1.62 | 8.97 | (0.920) | 0.622", "1.82 | 10.09 | (1.778) | 1.478", "1.98 | 10.99 | (3.000) | 2.701"]}, "host_crystal": {"primitive_cell_Å": ["2.7734 -2.7734 0.0000", "-2.7734 0.0000 -2.7734", "2.7734 2.7734 0.0000"], "supercell_matrix": [[3, 6, 3], [3, 0, 3], [3, 0, -3]], "nearest_image_Å": 16.6, "means_over_directions_in_HSE06": {"optical_permittivity": 12.37, "static_permittivity": 12.4}, "masses_of_one_band_and_valley_in_HSE06": {"electron": {"density_of_states": 0.33, "harmonic_mean": 0.26}, "hole": {"density_of_states": 0.46, "harmonic_mean": 0.16}}}, "notes_on_the_results": {"notes_with_values_in_HSE06_unless_they_name_another_method": ["The search for starts, in HSE06 or r²SCAN, met a state a little under its own lowest v_Ge–v_Si(0), at this charge or another, in which the host had rearranged further or another defect had formed. That state wasn't taken as a start.", "v_Ge–v_Si(0) has parallel spins that are shared among several atoms, which a hybrid's single determinant may favour too much.", "In the search for starts v_Ge–v_Si(0) had another spin within 0.1 eV, so its spin is undecided.", "In r²SCAN the search's lowest v_Ge–v_Si(0) had a net spin of 0 μB, but that method's values here are at HSE06's spin.", "In the search for starts v_Ge–v_Si(-1) had another spin within 0.1 eV, so its spin is undecided.", "In HSE06, DD-r²SCAN and HISS the range of the hole's barrier includes an extension from a point at which two orbitals seem to mix, which tends to be too high.", "In HSE06, DD-r²SCAN and HISS v_Ge–v_Si(-1) changes its electronic state on the way to the conduction band, probably as its remaining hole hops to the carrier's atom. Its curve is extended from before that change.", "In HSE06, DD-r²SCAN and HISS the curves leave out one or more points at or between the minima, from where the energy or slope breaks from their trend, so barriers beyond that are less sure.", "In r²SCAN v_Ge–v_Si(-1) has a partly filled level, so its values are less sure.", "In r²SCAN the bound on the electron's barrier holds only on this straight line. Two parabolas with the mean relaxation energy would cross at under half that height, so a bent path may be far lower."]}, "run_times": ["HSE06 relaxation and search for lower electronic states in our DFT code, 3 runs (214 atoms): 43 to 71 s each on one H100.", "HSE06 in our DFT code: both charges' relaxations, the points of both curves, and the searches for lower electronic states (214 atoms): 585 s on one H100.", "HSE06 relaxation of the perfect supercell, and band edges in the primitive cell, in our DFT code (216 atoms): 20 s on one H200.", "HSE06 electron–phonon couplings with the band edges in our DFT code (214 atoms): 219 s on one H100.", "DD-r²SCAN in our DFT code: both charges' relaxations, the points of both curves, and the searches for lower electronic states (214 atoms): 791 s on one H100.", "DD-r²SCAN relaxation of the perfect supercell, and band edges in the primitive cell, in our DFT code (216 atoms): 28 s on one H200.", "HISS in our DFT code: both charges' relaxations, the points of both curves, and the searches for lower electronic states (214 atoms): 540 s on one H100.", "HISS relaxation of the perfect supercell, and band edges in the primitive cell, in our DFT code (216 atoms): 24 s on one H200.", "r²SCAN in our DFT code: both charges' relaxations, the points of both curves, and the searches for lower electronic states (214 atoms): 6,303 s on 32 vCPUs (AMD EPYC 9755).", "r²SCAN relaxation of the perfect supercell, and band edges in the primitive cell, in our DFT code (216 atoms): 45 s on 32 vCPUs (AMD EPYC)."]}